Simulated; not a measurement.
{"step": "MoO(OH)Cl2* + H* → MoOCl2* + H2O*", "face": "β-Mo₂N(001)", "about": "Part of a network of reactions for the thermal atomic layer deposition of Mo2N on itself. The slab was cut from the crystal at rev-vdW-DF2's lattice (a = 4.244, c = 7.987 Å), and is 10.3 Å thick, with its lowest 67% of atoms held and Mo and N outermost. In rev-vdW-DF2 it had the lowest surface energy of 12 endings with the film's own formula, of 8 low-index faces that aren't polar, each in its smallest cell. In rev-vdW-DF2's tests of this slab with Cl, CO and an adatom, a finer k-mesh than the energies' moved an energy of adsorption by up to 0.03 eV (1.3%), a wider cell (where the site was the same) by 0.01 eV (0.4%), and more held layers by 0.01 eV (0.6%), where the percentages are of those energies' mean size. In rev-vdW-DF2 3.5% of the bulk crystal's phonon modes are imaginary, down to 125i cm⁻¹, so it may distort, though this slab didn't. By that functional's static energies this ending would take up more N wherever the film is stable, so a lone fragment here binds to a face that would probably be partly covered. Vibrations are taken on a rigid slab, so by the reduced mass the stretch of a bond to one of its N, other than H's, can be a quarter or more too low. The film is taken to be this form of the crystal, though it may grow in another, or be amorphous.", "method": "Plane-wave PAW DFT in our DFT code. rev-vdW-DF2 made the structures and vibrations, from starts that learned potentials proposed, and r²SCAN+rVV10, optB88-vdW and RPBE are single points on those structures. optB88-vdW is close kin to rev-vdW-DF2, so their agreement shows little, and RPBE has no dispersion, so it binds large fragments too weakly. A star marks what is adsorbed. Each fragment is alone in its cell on a clean face, where a film that grows is crowded and rough. Energies are electronic, with no zero-point energy unless they say so. The slab is Mo72N36, with its lowest 72 atoms held, in a cell of 1.08 nm² by 27.5 Å, with a dipole correction. Its k-mesh is 2×2 shifted for structures and 3×3 shifted for energies, which are extrapolated from a Gaussian smearing of 0.2 eV. Each energy had a search for lower electronic states. rev-vdW-DF2's also tested for a magnet, and the other methods have spin only where it found one. Wavenumbers are with the slab held still, so by the reduced mass the stretch of a bond to one of its atoms is too low, by up to about half where that atom is much the lighter. Reactants and products are each at their lowest found, and apart, from runs that aren't among those timed here. Atoms count as bonded within 1.22 times the sum of their covalent radii plus 0.1 Å, and hollows of different stacking aren't told apart.", "search": "The learned potential PET-MAD began 36 scans and 80 guesses with the bonds half made, and refined the lowest. Another learned potential climbed from 32 copies of the lowest tops. DFT tried 3 of the lowest paths, and a lower one may exist. Moves between sites and conformers are taken to be faster than the step. One calculator jumped between all these structures, which is the likely cause of any warning on its trajectory's energy.", "known_errors": ["Against 15 barriers of small molecules on Ru, Rh, Ir and NiAl, derived from measurements (three are those of functionals that match molecular beams, one of them RPBE), the mean absolute error was 0.41 eV (46% of the mean size) in rev-vdW-DF2, 0.50 (55%) in r²SCAN+rVV10, 0.35 (39%) in optB88-vdW and 0.16 (18%) in RPBE. On average rev-vdW-DF2 put the 7 from the gas 0.56 eV (77%) too low, the 5 splittings on the surface 0.29 eV (31%) too low and the 3 recombinations 0.28 eV (22%) too high. In rev-vdW-DF2, 29 differences between them of over 0.2 eV (0.87 on average) were 58% off, and 86% had the right sign. So rev-vdW-DF2 missed our pass mark (0.2 eV and 25%, with differences under 50% off and 85% right in sign). RPBE met it. Trends between faces are barely tested. No measured case had a halogen, a precursor or a large ligand, or was on Mo or a silicide.", "In all 26 whole reactions that were checked against tabulated enthalpies (of metal halides, carbonyls and RuO₄), all four methods put the way from the gaseous precursor to the film too far uphill, by a mean 1.6 to 1.9 eV a molecule (47% to 57% of the mean size). Their spread doesn't show this error, and how it's shared among the steps is unknown.", "A random 162 steps were searched again on PET-MAD alone, about three times as hard and from another seed. In rev-vdW-DF2 its top was over 0.1 eV lower (about 14% of a typical barrier) in 24, and that much higher in 11. Only 10 of the lower ones were converged saddles that lead to the products, and those were at most 0.5 eV lower.", "As a test of the program alone, VASP made r²SCAN+rVV10 single points on the same structures for 1099 steps of smaller fragments without spin. Its barriers differed from our DFT code's by a mean 0.004 eV (0.6% of their mean size), and by at most 0.03."], "outcome": "The top is a saddle that was converged on DFT's forces, with a negative curvature along its mode. DFT relaxations from its two sides gave the structures before and after it. Those could stop at 0.05 eV/Å, so either may be a shelf and no true minimum.", "top_above_the_reactants_eV": {"rev-vdW-DF2": 2.05, "r²SCAN+rVV10": 2.1, "optB88-vdW": 2.06, "RPBE": 2.0, "range": "0.10 eV, 5% of their mean size (0.05 eV without RPBE)"}, "reaction_energy_eV": {"rev-vdW-DF2": 1.53, "r²SCAN+rVV10": 1.59, "optB88-vdW": 1.47, "RPBE": 1.31, "range": "0.28 eV, 19% of their mean size (0.12 eV without RPBE)", "signs": "agree"}, "rates": {"about": "By transition-state theory, at kT/h over the highest in free energy of the top and the two sides, with no tunnelling, diffusion or count of equivalent paths. Where two fragments meet, a constant is per site, and is to be multiplied by both coverages. The adsorbate's atoms vibrate harmonically on a rigid slab, with imaginary modes and those under 50 cm⁻¹ raised to that, which understates the entropy of what is loosely bound.", "°C": [200, 300, 400], "forward": {"rev-vdW-DF2_zero_point_change_to_the_top_eV": -0.09, "rev-vdW-DF2_prefactor_over_the_top_at_300_°C_per_s": "6.5e+13", "log10_rate_constant_per_s": {"rev-vdW-DF2": [-7.2, -3.4, -0.8], "r²SCAN+rVV10": [-7.7, -3.9, -1.2], "optB88-vdW": [-7.3, -3.5, -0.9], "RPBE": [-6.7, -3.0, -0.4], "range": [1.0, 0.9, 0.8], "range_without_RPBE": [0.5, 0.5, 0.4]}}, "backward": {"rev-vdW-DF2_zero_point_change_to_the_top_eV": -0.22, "rev-vdW-DF2_prefactor_over_the_top_at_300_°C_per_s": "1.7e+12", "log10_rate_constant_per_s": {"rev-vdW-DF2": [9.0, 9.6, 10.0], "r²SCAN+rVV10": [9.1, 9.7, 10.1], "optB88-vdW": [8.3, 9.0, 9.5], "RPBE": [7.2, 8.1, 8.8], "range": [1.9, 1.6, 1.3], "range_without_RPBE": [0.8, 0.7, 0.6]}}}, "in_rev-vdW-DF2": {"apart": {"MoO(OH)Cl2*": "Mo to 4 Mo; Cl to 1 Mo (×2); O to 1 Mo (×2)", "H*": "H to 4 Mo", "MoOCl2*": "Mo to 4 Mo; Cl to 1 Mo (×2); O to 1 Mo", "H2O*": "O to 1 Mo"}, "along_the_path": {"before": {"eV_against_the_top_on_the_structures_mesh": -1.96, "parting_Mo1–O4_Å": 2.06, "forming_O4–H7_Å": 2.93, "bonded": "Mo to 4 Mo; Cl to 1 Mo (×2); O to 1 Mo (×2); H to 2 Mo"}, "top": {"eV_against_the_top_on_the_structures_mesh": 0.0, "parting_Mo1–O4_Å": 3.43, "forming_O4–H7_Å": 1.34, "bonded": "Mo to 4 Mo; Cl to 1 Mo (×2); O to 1 Mo (×2); H to 1 Mo"}, "after": {"eV_against_the_top_on_the_structures_mesh": -0.41, "parting_Mo1–O4_Å": 3.15, "forming_O4–H7_Å": 0.99, "bonded": "Mo to 4 Mo; Cl to 1 Mo (×2); O to 1 Mo (×2)"}}, "at_the_top": {"bonds_to_the_slab_Å": {"Mo1–Mo(s)": [2.6, 2.71, 2.8, 2.91], "Cl2–Mo(s)": [2.5], "Cl3–Mo(s)": [2.49], "O4–Mo(s)": [2.16], "O6–Mo(s)": [2.03], "H7–Mo(s)": [2.15]}, "own_bonds_Å": {"Mo1–Cl2": 2.46, "Mo1–Cl3": 2.53, "O4–H5": 0.98, "Mo1–O6": 1.8}, "bader_charge_e": -1.51, "bader_charges_e": {"Mo1": 1.06, "Cl2": -0.59, "Cl3": -0.57, "O4": -1.1, "H5": 0.54, "O6": -0.93, "H7": 0.08}, "work_function_eV": {"clean": 4.15, "with_it": 4.45}, "d_band_centre_of_the_bonded_atoms_when_clean_eV": -0.31, "largest_move_of_a_slab_atom_Å": 0.15, "wavenumbers_cm-1": "1286i 88 96 104 118 133 156 175 197 199 246 250 292 388 397 410 529 683 735 919 3567", "structure_Å": "Mo1 0.00 0.00 1.55; Cl2 -1.85 -1.47 2.22; Cl3 1.50 -1.92 2.25; O4 -2.49 2.36 1.59; H5 -2.86 1.80 2.30; O6 1.14 1.39 1.73; H7 -3.45 3.04 0.94; Mo(s) 1.29 1.51 -0.30; Mo(s) -1.68 -1.50 -0.28; Mo(s) 1.30 -1.43 -0.18; Mo(s) -1.68 1.42 -0.18; Mo(s) -4.64 4.37 -0.26"}}, "run_times": ["a search for a fragment's poses with the learned potential PET-MAD (114 atoms): 1,601 s on 16 vCPUs (AMD EPYC).", "a search for a step's saddles with the learned potential PET-MAD (115 atoms): 4,732 s on 16 vCPUs (AMD EPYC).", "rev-vdW-DF2 search for a saddle and its ends in our DFT code, with the learned potential PET-MAD choosing the steps, 2 runs (115 atoms): 952 to 3,741 s each on 16 vCPUs (AMD EPYC, Intel Xeon).", "rev-vdW-DF2 relaxation of a slab in our DFT code (108 atoms): 56 s on 16 vCPUs (AMD EPYC).", "rev-vdW-DF2 single point on a slab in our DFT code, with a search for lower electronic states, 3 runs (108 to 115 atoms): 31 to 1,487 s each on 16 vCPUs (AMD EPYC, Intel Xeon).", "r²SCAN+rVV10 single point on a slab in our DFT code, with a search for lower electronic states, 2 runs (108 to 115 atoms): 227 to 288 s each on 16 vCPUs (AMD EPYC, Intel Xeon).", "optB88-vdW single point on a slab in our DFT code, with a search for lower electronic states, 2 runs (108 to 115 atoms): 82 to 95 s each on 16 vCPUs (AMD EPYC, Intel Xeon).", "RPBE single point on a slab in our DFT code, with a search for lower electronic states, 2 runs (108 to 115 atoms): 101 to 122 s each on 16 vCPUs (AMD EPYC, Intel Xeon).", "searches for saddles and their ends with a learned potential, and not DFT (115 atoms): 19 s on one shared H100.", "rev-vdW-DF2 force constants of an adsorbate by finite differences in our DFT code, 2 runs (115 atoms): 1,028 to 1,431 s each on 16 vCPUs (Intel Xeon)."]}